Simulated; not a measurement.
{"formula": "Ba2V2O7", "space_group": "P-1", "property": "lattice thermal conductivity", "of": {"temperature_K": 300}, "method": {"name": "the phonons' Boltzmann equation with three-phonon, four-phonon and isotope scattering, and wave-like tunnelling between branches, on forces from r²SCAN", "program": "The DFT code, phono3py 4.13 and FourPhonon 1.3, with our own scripts for the force constants", "known_error": "In our test of r²SCAN near 300 K on 44 crystals that are bonded in three dimensions, it lay typically 13% above single crystals' measured values and 50% above polycrystals', and one in ten was off by a factor of 2."}, "notes": ["The crystal is taken as perfectly ordered, and any mixing of its elements on one kind of site, as in a solid solution, would usually lower the conductivity, and greatly if their masses differ widely.", "The conductivity is a mean over directions, for the perfect lattice as it is at 0 K, whether or not that survives to this temperature.", "The force constants were fitted to the forces in 142 randomly displaced supercells, with Born charges found by perturbation theory with r²SCAN.", "The strongest bonds set the cubic forces' share, which says little of a loosely held atom.", "The carriers' medians are weighted by the heat that each mode carries, and that of the free path needn't be the product of the other two. These medians follow whichever modes still carry the heat, so more scattering can raise them.", "Branches are counted from the lowest at each wavevector.", "The phonons' mesh has 75 wavevectors, and a listed mode's share of the heat is that of all its equivalent wavevectors together. The modes nearest Γ also stand for the longer waves that the mesh misses, so their shares, and those of the lowest frequencies, depend on the mesh.", "Tunnelling between branches is in the conductivity, and is left out of the shares of the heat and of the medians.", "An element's sites are numbered in the order in which the structure lists them.", "Wavevectors q are in the reciprocal axes of the conventional cell.", "The remaining notes are on the crystal's structure and ground state.", "In our tests on thirteen oxides of pentavalent V, the gap in r²SCAN was from 13% narrower than the measured one to 30% wider, and more often wider."], "caution": "The crystal's structure or ground state is in some doubt; see the notes after the results.", "structure": {"cell": {"a": 7.336, "b": 7.344, "c": 13.572, "alpha": 80.76, "beta": 87.63, "gamma": 89.63}, "sites": [["Ba", "2i", 0.0862, 0.3308, 0.1575], ["Ba", "2i", 0.2289, 0.741, 0.3449], ["Ba", "2i", 0.3304, 0.2844, 0.8581], ["Ba", "2i", 0.3605, 0.8702, 0.6417], ["V", "2i", 0.1575, 0.8092, 0.0841], ["V", "2i", 0.1719, 0.1961, 0.4134], ["V", "2i", 0.2301, 0.401, 0.6035], ["V", "2i", 0.4331, 0.8027, 0.8943], ["O", "2i", 0.0049, 0.3233, 0.9541], ["O", "2i", 0.0076, 0.1195, 0.3478], ["O", "2i", 0.0563, 0.9516, 0.1535], ["O", "2i", 0.091, 0.2854, 0.5248], ["O", "2i", 0.0937, 0.4421, 0.7008], ["O", "2i", 0.2911, 0.6627, 0.1585], ["O", "2i", 0.2951, 0.3525, 0.3357], ["O", "2i", 0.2977, 0.9229, 0.9782], ["O", "2i", 0.2992, 0.6676, 0.8362], ["O", "2i", 0.3145, 0.0166, 0.4474], ["O", "2i", 0.3133, 0.5977, 0.5392], ["O", "2i", 0.3974, 0.2601, 0.6536], ["O", "2i", 0.3973, 0.3172, 0.0476], ["O", "2i", 0.4801, 0.033, 0.1957]], "relaxed_in": "r²SCAN", "starting_structure": "a calculated one from the Materials Project"}, "values": {"conductivity_W_per_m_K": 1.1, "conductivity_by_axis_W_per_m_K": {"a": 1.1, "b": 1.0, "c": 1.2}, "principal_conductivities_W_per_m_K": [1.0, 1.1, 1.2], "isotopically_pure_conductivity_W_per_m_K": 1.1, "conductivity_in_100_nm_grains_W_per_m_K": 0.97, "conductivity_by_axis_within_one_100_nm_grain_W_per_m_K": {"a": 0.95, "b": 0.93, "c": 1.1}, "frequency_below_which_heat_is_carried_in_100_nm_grains_cm-1": {"50%": 42, "90%": 103}, "percent_of_heat_by_the_lowest_three_branches_in_100_nm_grains": 60, "lattice_thermal_diffusivity_mm2_per_s": 0.57, "isochoric_heat_capacity_MJ_per_m3_K": 1.93, "heat_carriers": {"median_free_path_nm": 12, "median_speed_km_per_s": 1.9, "median_lifetime_ps": 5.1, "percent_of_heat_capacity_that_carries_half_the_heat": 0.74}, "frequency_below_which_heat_is_carried_cm-1": {"50%": 38, "90%": 93}, "percent_of_heat_by_frequency_cm-1": {"0 to 20": 18, "20 to 40": 36, "40 to 60": 24, "60 to 80": 8, "80 to 100": 6, "100 to 120": 2, "120 to 140": 1, "140 to 160": 1, "160 to 180": 0, "over 180": 5}, "percent_of_heat_by_branch": {"1": 28, "2": 25, "3": 13, "4": 3, "5": 2, "6": 5, "7 to 132": 24}, "modes_that_carry_the_most_heat": [{"branch": 1, "at": "q = (0, 0, 1/3)", "equivalent_wavevectors": 2, "frequency_cm-1": 16, "speed_km_per_s": 2.1, "lifetime_ps": 28, "percent_of_heat": 4.4}, {"branch": 2, "at": "q = (1/5, 0, 0)", "equivalent_wavevectors": 2, "frequency_cm-1": 18, "speed_km_per_s": 2.3, "lifetime_ps": 22, "percent_of_heat": 4.3}, {"branch": 2, "at": "q = (0, 0, 1/3)", "equivalent_wavevectors": 2, "frequency_cm-1": 17, "speed_km_per_s": 2.0, "lifetime_ps": 22, "percent_of_heat": 3.3}, {"branch": 2, "at": "q = (0, 1/5, 0)", "equivalent_wavevectors": 2, "frequency_cm-1": 20, "speed_km_per_s": 2.2, "lifetime_ps": 17, "percent_of_heat": 3.3}, {"branch": 3, "at": "q = (0, 1/5, 0)", "equivalent_wavevectors": 2, "frequency_cm-1": 38, "speed_km_per_s": 3.7, "lifetime_ps": 6.3, "percent_of_heat": 3.2}, {"branch": 1, "at": "q = (1/5, 0, 0)", "equivalent_wavevectors": 2, "frequency_cm-1": 13, "speed_km_per_s": 1.6, "lifetime_ps": 31, "percent_of_heat": 2.8}, {"branch": 1, "at": "q = (0, 1/5, 1/3)", "equivalent_wavevectors": 2, "frequency_cm-1": 22, "speed_km_per_s": 2.0, "lifetime_ps": 17, "percent_of_heat": 2.6}, {"branch": 6, "at": "q = (0, 0, 1/3)", "equivalent_wavevectors": 2, "frequency_cm-1": 43, "speed_km_per_s": 3.9, "lifetime_ps": 4.4, "percent_of_heat": 2.4}], "heat_capacity_weighted_anharmonic_linewidth_percent_of_frequency": 3.5, "cubic_forces_at_classical_thermal_displacements_percent_of_harmonic": 15, "four_phonon_percent_of_heat_carrying_phonons_scattering": 12, "tunnelling_percent_of_conductivity": 29}, "ground_state": {"method": "r²SCAN", "program": "dft", "energy_above_hull_meV_per_atom": 0, "magnetic_order": "none"}, "notes_on_the_results": {"notes": ["The direction of the lowest principal value lies 35° from the normal to a and c.", "The conductivity would be 11% higher without four-phonon scattering, and unchanged in the relaxation-time approximation.", "Our own correction for the longest sound waves, which phono3py's mesh samples poorly, gives 15% of the conductivity.", "The grains' walls are taken to scatter every phonon. The conductivity in grains includes 0.32 W/(m K) of tunnelling, which was calculated again with the walls' scattering added to the modes' widths. The values by axis within one grain include tunnelling.", "Tunnelling isn't calculated again for the mean values without four-phonon scattering and with one isotope of each element, but is held at 0.32 W/(m K).", "By the fitted force constants, the lowest optical mode at Γ is 37 cm⁻¹, with 74% of its kinetic energy on Ba (32% on Ba4 and 30% on Ba3), 14% on O and 12% on V; and the lowest mode of the waves that double the cell, at q = (0, 0, 1/2), is 23 cm⁻¹, with 60% of its kinetic energy on Ba (29% on Ba4 and 19% on Ba2), 21% on O and 19% on V. Under 40 cm⁻¹ the fit can be off by tens of cm⁻¹, and can hide a weak instability. A mode can be low because its atoms are heavy, so these shares needn't show which atom is held most loosely.", "A separate calculation of its harmonic spectrum, by frozen waves, found no imaginary mode at its own wavevectors.", "The remaining notes are on the crystal's structure and ground state.", "Learned potentials relaxed some other structures of this formula and put them higher, and DFT didn't calculate them, so one may still be lower."]}, "run_times": {"this_property": ["Drawing of randomly displaced supercells: 8 s on 4 vCPUs (AMD EPYC).", "r²SCAN single point, 146 runs: from 13 s (132 atoms, 2 k-points) to 2.3 min (220 atoms, 6 k-points) on 16 vCPUs (AMD EPYC), summing to 77 min.", "r²SCAN DFPT permittivity and Born charges with their ground state (44 atoms, 18 k-points, further k-points of its own for the field's response): 51 s on 16 vCPUs (AMD EPYC).", "phono3py and FourPhonon, phonon Boltzmann transport with three-phonon scattering and randomly sampled four-phonon processes, after a fit of force constants to given forces (44 atoms, 75 three-phonon q-points): 98 min on 16 vCPUs (Intel Xeon).", "Together these used 47 vCPU-hours."]}}